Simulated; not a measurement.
{"formula": "MnIr", "space_group": "P4/mmm", "property": "dilute substitutional solute", "of": {"solute": "Y"}, "method": {"name": "r²SCAN supercell, relaxed in a fixed cell and corrected for its strain", "program": "dft", "known_error": "In pure non-magnetic metals, plain r²SCAN missed 22 measured heats of solution by 0.13 eV on average and up to 0.5, 32 changes of volume by 0.6 Å³ and up to 3.8, with transition metals' the worst, and 18 bindings with a vacancy by 0.07 eV and up to 0.2, and all three heats at saturation were 0.3 to 0.7 eV too high; no compound was checked; no magnet was checked in this functional."}, "notes": ["One atom of Y took the place of one of Mn or Ir in an antiferromagnetic supercell of 64 atoms that repeats every 10.6 Å, and the atoms were relaxed in the fixed cell. Each of two unlike sites was calculated.", "No site between the atoms was calculated. Each relaxation kept its starting symmetry, so a lower form with less would have been missed. Zero-point motion and the entropy of vibrations are left out.", "The values leave out spin–orbit coupling.", "The remaining notes are on the crystal's structure and ground state.", "r²SCAN can give a metal moments that are too large, or that the real one lacks, and can choose the wrong order.", "r²SCAN's large moments on Mn made several metals' volumes over 5% too large in our tests."], "caution": "Some of these results are doubtful; see the notes after them.", "values": {"replaces": "Mn", "heat_of_solution_from_its_element_eV": 0.43, "chemical_potential_of_the_replaced_atom_for_that_heat_from_its_element_eV": -0.91, "heat_of_solution_at_saturation_eV": 2.4, "change_of_volume_Å3_per_solute_atom": 14.1}, "structure": {"cell": {"a": 2.739, "c": 3.613}, "sites": [["Mn", "1a", 0, 0, 0], ["Ir", "1d", 0.5, 0.5, 0.5]], "relaxed_in": "r²SCAN", "starting_structure": "a measured one from the Crystallography Open Database"}, "ground_state": {"method": "r²SCAN", "program": "dft", "energy_above_hull_meV_per_atom": 0, "magnetic_order": "antiferromagnetic"}, "notes_on_the_results": {"notes": ["Its heat of solution on Mn is 0.43 eV, counted from hcp Y (space group P6_3/mmc, ferromagnetic in r²SCAN, unlike the real metal; the moments lower it by about 40 meV per atom). That is for the growth of the host that favours the solute most, with a chemical potential, counted from the element at 0 K, of −0.91 eV for Mn, in equilibrium with solid MnIr₇ from Alexandria. It would be 1.30 eV on Ir, in the growth that favours each. At saturation the heat on Mn is 2.40 eV, with chemical potentials, counted from the elements at 0 K, of −1.40 eV for Y and −0.33 eV for Mn, in equilibrium with solid Y₂MnIr₃ (structure by analogy). The higher that is, the less dissolves.", "Relaxing moves the nearest atoms: 8 Ir by 0.10 Å outwards on average; 4 Mn by 0.09 Å outwards on average. By the cell's stress and the host's bulk modulus, each atom of Y would swell the crystal by 14.1 Å³, or 104% of a mean atom's volume. For the fixed cell's strain, 0.10 eV has been taken off its energy there. For so large a misfit, larger cells changed the heats by up to 0.2 eV in our tests. The Y has next to no moment."]}, "run_times": {"this_property": ["Choice of a supercell: 3 s on 16 vCPUs (Intel Xeon).", "r²SCAN single point, 3 runs (4 atoms, 3,072 k-points, spin-polarised): 15 to 18 s each on 4 vCPUs (AMD EPYC), summing to 50 s.", "r²SCAN single point, 2 runs (64 atoms, 192 k-points, spin-polarised): 2.9 to 4.3 min each on 16 vCPUs.", "r²SCAN relaxation in a fixed cell, 4 runs (64 atoms, 16 k-points, spin-polarised): from 47 s (4 steps) to 84 s (5 steps) on 16 vCPUs (AMD EPYC), summing to 4.3 min.", "Together these used 3.1 vCPU-hours.", "Its runs, timed or not, include those on the perfect crystal, but not any shared ones behind its elements' energies and its competing phases."]}}